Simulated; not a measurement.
{"formula": "KBaPO4", "space_group": "Pnma", "property": "band gap", "method": {"name": "HSE06, without phonons or spin–orbit coupling, but for the values that name the coupling", "program": "dft"}, "values": {"band_gap_eV": 6.91, "gap_type": "direct", "valence_top_at": "Γ", "conduction_bottom_at": "Γ", "least_direct_gap_eV": 6.91, "band_gap_with_spin_orbit_eV": 6.91}, "structure": {"cell": {"a": 7.713, "b": 5.661, "c": 10.004}, "sites": [["K", "4c", 0.1606, 0.25, 0.0853], ["Ba", "4c", 0.4902, 0.25, 0.8062], ["P", "4c", 0.2362, 0.25, 0.4178], ["O", "4c", 0.0354, 0.25, 0.4152], ["O", "4c", 0.3016, 0.25, 0.5645], ["O", "8d", 0.1966, 0.5261, 0.8467]], "relaxed_in": "r²SCAN", "starting_structure": "a measured one from the Crystallography Open Database"}, "ground_state": {"method": "r²SCAN", "program": "dft", "energy_above_hull_meV_per_atom": 0, "band_gap_eV": 5.91, "magnetic_order": "none"}, "notes_on_the_results": {"notes": ["Spin–orbit coupling doesn't change the gap in r²SCAN on this structure, and so is taken not to change HSE06's."], "on_the_method": {"known_error": "In our tests on 19 crystals other than halides to which it gave over 6 eV, HSE06 missed the measured gap, mostly an edge of absorption, by 0.65 eV on average, and was usually too narrow."}}, "run_times": {"this_property": ["HSE06 single point with band energies (28 atoms, 18 k-points, bands at 7 k-points): 44 s on 16 vCPUs (AMD EPYC).", "r²SCAN+SOC single point with band energies (28 atoms, 24 k-points, with a search for the band edges over many further k-points): 35 s on 16 vCPUs (AMD EPYC).", "Together these used 21 vCPU-minutes.", "Of these, the runs added for a study of the band edges with spin–orbit coupling (methods run: r²SCAN+SOC) used 9.3 vCPU-minutes.", "A calculation may also rest on runs that weren't added for it."]}}